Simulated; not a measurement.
{"formula": "RbPrIn2Br6", "space_group": "R3", "property": "band gap", "method": {"name": "HSE06, without phonons or spin–orbit coupling", "program": "our DFT code", "known_error": "In our tests on six semiconductors with 4f electrons in the core, HSE06's gap was narrower than the measured one, mostly an edge of absorption, by 0.35 eV on average and by up to 0.6."}, "notes": ["HSE06's band edges were sought on its k-mesh, at points where the ground state's bands lie at or near their edges, and where its own levels pointed to a narrower gap. So a place that symmetry doesn't fix is usually taken from those bands, and is only rough.", "Real 4f levels can lie within the gap, and absorb light below it.", "The gap with spin–orbit coupling isn't calculated, since our PAW files with 4f electrons in the core are only scalar-relativistic.", "Spin–orbit coupling, which is left out, may narrow this gap.", "Coordinates of k are in the reciprocal axes of the conventional cell.", "The remaining notes are on the crystal's structure and ground state.", "Pr is calculated as trivalent, with its 4f electrons held in the core, so their moment and levels are left out. Its PAW file is pslibrary's, regenerated with an added f projector that was set by agreement with VASP."], "caution": "The crystal's structure or ground state is in some doubt; see the notes after the results.", "values": {"band_gap_eV": 3.83, "gap_type": "indirect", "valence_top_at": "Γ", "conduction_bottom_at": "near k = (0.52, −0.36, 0.89)", "least_direct_gap_eV": 4.03, "least_direct_gap_at": "near k = (0.41, −0.26, 1.11)", "band_gap_with_spin_orbit_eV": null}, "structure": {"cell": {"a": 8.367, "c": 18.758}, "sites": [["Rb", "3a", 0, 0, 0], ["Pr", "3a", 0, 0, 0.471], ["In", "3a", 0, 0, 0.2469], ["In", "3a", 0, 0, 0.767], ["Br", "9b", 0.0191, 0.7469, 0.3666], ["Br", "9b", 0.0027, 0.3988, 0.2115]], "relaxed_in": "r²SCAN+rVV10", "starting_structure": "a calculated one from the Alexandria database"}, "ground_state": {"method": "r²SCAN+rVV10", "program": "our DFT code", "energy_above_hull_meV_per_atom": 85, "band_gap_eV": 3.34, "magnetic_order_without_4f_moments": "none"}, "notes_on_the_results": {"notes": ["The remaining notes are on the crystal's structure and ground state.", "The crystal's relaxation moved far from the starting structure."]}, "run_times": {"this_property": ["Our DFT code, HSE06 single point with band energies (10 atoms, 16 k-points, bands at 6 k-points): 51 s on 16 vCPUs (AMD EPYC)."]}}